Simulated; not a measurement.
{"formula": "CoTiTeO6", "space_group": "P-31c", "property": "dielectric response", "method": {"name": "r²SCAN+U (U = 2.3 eV on Co and 1.4 eV on Ti) finite displacements for the vibrations and the Born charges, by forces and Berry phases, and HSE06 perturbation theory for the electronic permittivity, at 0 K, in its magnetic order", "program": "dft", "known_error": "In our tests of this method on magnetic insulators in which HSE06 gave a value, most of them with a U, the electronic permittivity was typically 5% from the measured one (12 crystals, whose mean errors reached 10%), and the static one typically 7% (15, many measured at room temperature, whose mean errors reached 21%)."}, "notes": ["Perturbation theory here doesn't take r²SCAN with spin, so the electronic permittivity is HSE06's, on the same structure.", "The indices and the reflectance, at normal incidence, hold well below the gap and above the vibrations, and the polarisability is by Clausius and Mossotti's relation. A single permittivity is a mean over directions, and the single index and the reflectance follow from the mean electronic permittivity. The principal indices are listed lowest first, and the birefringence is their spread.", "Tensors have x along a and y in the plane of a and b, and a Born tensor is that of the atom at its site's listed position, with a row for each direction of the field.", "The listed frequencies are harmonic, at Γ and transverse, with each degenerate set given once. Stability away from Γ wasn't calculated.", "The values leave out spin–orbit coupling.", "The remaining notes are on the crystal's structure and ground state.", "In our tests on oxides, the gap in r²SCAN with a U missed measured ones by 0.5 eV on average, and was about as often too wide as too narrow.", "r²SCAN+U can choose the wrong magnetic order, or give one to a crystal that really has none."], "structure": {"cell": {"a": 5.093, "c": 8.925}, "sites": [["Co", "2b", 0, 0, 0], ["Ti", "2c", "1/3", "2/3", 0.25], ["Te", "2d", "2/3", "1/3", 0.25], ["O", "12i", 0.006, 0.358, 0.6333]], "relaxed_in": "r²SCAN+U (U = 2.3 eV on Co and 1.4 eV on Ti)", "starting_structure": "a calculated one from the Alexandria database"}, "values": {"static_permittivity": 16.2, "electronic_permittivity": 4.45, "ionic_permittivity": 11.8, "refractive_index": 2.11, "principal_refractive_indices": [1.92, 2.199, 2.199], "birefringence": 0.279, "reflectance_below_the_gap": 0.127, "electronic_polarisability_Å3_per_formula_unit": 12.8, "static_permittivity_tensor": [[17.5, 0, 0], [0, 17.5, 0], [0, 0, 13.7]], "electronic_permittivity_tensor": [[4.83, 0, 0], [0, 4.83, 0], [0, 0, 3.68]], "born_charges_e": [{"site": "Co", "mean": 2.59, "tensor": [[2.43, 0.1, 0], [-0.1, 2.43, 0], [0, 0, 2.93]]}, {"site": "Ti", "mean": 5.25, "tensor": [[6.15, 0, 0], [0, 6.15, 0], [0, 0, 3.46]]}, {"site": "Te", "mean": 5.08, "tensor": [[5.96, 0, 0], [0, 5.96, 0], [0, 0, 3.34]]}, {"site": "O", "mean": -2.16, "tensor": [[-2.95, -0.41, 0.53], [-0.32, -1.89, -0.33], [0.5, -0.46, -1.62]]}], "infrared_active_frequencies_cm-1": [113, 159, 170, 189, 235, 278, 323, 371, 457, 510, 516, 585, 601, 667], "permittivity_that_each_adds": [1.64, 0.32, 0.97, 0.58, 0.0, 0.0, 4.56, 0.11, 2.09, 0.61, 0.45, 0.11, 0.28, 0.06], "other_optical_frequencies_cm-1": [85, 103, 159, 198, 285, 318, 341, 369, 373, 401, 464, 495, 528, 574, 649, 651, 653, 674, 678, 718], "highest_polar_longitudinal_frequency_cm-1": 753}, "ground_state": {"method": "r²SCAN+U", "program": "dft", "energy_above_hull_meV_per_atom": 51, "magnetic_order": "antiferromagnetic"}, "notes_on_the_results": {"notes": ["Of the 11.8 that the ions add to the mean permittivity, 4.56 comes from the vibration at 323 cm⁻¹ (kinetic energy 76% O and 17% Ti), 2.09 from that at 457 cm⁻¹ (91% O) and 1.64 from that at 113 cm⁻¹ (42% Ti, 38% Te and 18% Co). The polar vibrations' mean frequency, weighted by what each adds and taken over inverse squares, is 217 cm⁻¹.", "The lowest optical vibration's kinetic energy is 50% Te, 32% O and 18% Ti, and the highest one's 75% O, 13% Te and 12% Ti.", "The structure's symmetry forbids piezoelectricity.", "For comparison, the crystal was relaxed again and calculated wholly in PBEsol, with a U of 3.32 eV on Co. Its volume there is 0.9% smaller. Its gap on the k-mesh is then 2.10 eV. That gives a mean electronic permittivity of 5.58 and a static one of 19.1, with the lowest vibration at 84 cm⁻¹. That relaxation, and any run in PBEsol with phonons or Berry phases, count in this record's times, but not in its values."]}, "run_times": {"this_property": ["r²SCAN+U finite-difference Γ-point phonons with their ground state (18 atoms, 75 k-points, spin-polarised): 11 min on 16 vCPUs (Intel Xeon).", "r²SCAN+U single point with Berry-phase polarisation, 10 runs (18 atoms, 144 k-points, spin-polarised): 26 s to 1.8 min each on 16 vCPUs (Intel Xeon), summing to 11 min.", "HSE06 single point (18 atoms, 32 k-points, spin-polarised): 93 s on 16 vCPUs (Intel Xeon).", "HSE06 DFPT permittivity and Born charges with their ground state (18 atoms, 32 k-points, further k-points of its own for the field's response, spin-polarised): 4.5 min on 32 vCPUs (Intel Xeon).", "PBEsol+U single point, 4 runs (18 atoms, 48 k-points, spin-polarised): from 10 s (light settings) to 12 s on 4 vCPUs (AMD EPYC), summing to 43 s.", "PBEsol+U single point (18 atoms, 320 k-points, spin-polarised): 11 s on 16 vCPUs (AMD EPYC).", "PBEsol+U search for the lowest filling of the orbitals, 2 runs (18 atoms, 18 k-points, spin-polarised, light settings): 7 to 38 s each on 4 vCPUs (AMD EPYC).", "PBEsol+U relaxation (18 atoms, 48 k-points, spin-polarised, 6 steps): 12 s on 16 vCPUs (AMD EPYC).", "PBEsol+U single point with band energies, 3 runs (18 atoms, 320 k-points, spin-polarised): from 15 s (bands at 9 k-points) to 21 s (bands at 15 k-points) on 16 vCPUs (AMD EPYC), summing to 54 s.", "PBEsol+U DFPT Γ-point phonons, permittivity and Born charges with their ground state (18 atoms, 75 k-points, further k-points of its own for the field's response, spin-polarised): 3.7 min on 16 vCPUs (Intel Xeon).", "Together these used 10 vCPU-hours."]}}